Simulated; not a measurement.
{"formula": "RbNaCu2F6", "space_group": "P4/mmm", "property": "magnetic ground state among collinear orders", "method": {"name": "r²SCAN", "program": "dft", "known_error": "On oxides and halides that come out as metals without a U in our tests, it told rightly whether a magnet has a net moment or is an antiferromagnet in 25 of 44, and gave moments to 32 of 38 that have no magnetic order. Its competing phases and elements may have used any of our builds. Put on one zero, their energies agreed within 0.13 meV per atom in nine of ten, but about one magnetic run in fifty ended in another state."}, "notes": ["The moments are spins alone, and a site's is that within a sphere whose radius is about 0.4 of its atom's shortest bond.", "A label such as F1 counts that element's sites, in the structure's order.", "Without a U, r²SCAN can turn an insulating oxide or halide with moments into a metal.", "r²SCAN can give a metal moments that are too large, or that the real one lacks, and can choose the wrong order."], "caution": "Some of these results are doubtful; see the notes after them.", "values": {"magnetic_order": "ferromagnetic", "kind_of_order_is_decided_in_this_method": true, "net_moment_μB_per_formula_unit": 2.0, "magnetisation_T": 0.18, "site_moments_μB": {"Cu": 0.77, "F1": 0.07, "F2": 0.1, "F3": 0.08}, "spin_polarisation_at_fermi_level_percent": -100, "whole_band_gap_of_the_insulating_spin_eV": 4.14, "list_of_orders": [{"order": "parallel spins", "energy_meV_per_magnetic_atom": 0}, {"order": "spins opposed in none of the Cu–Cu pairs at 3.90 Å, none at 4.01 Å and all at 4.09 Å", "energy_meV_per_magnetic_atom": 10.5}, {"order": "spins opposed in all of the Cu–Cu pairs at 3.90 Å, none at 4.01 Å and none at 4.09 Å", "energy_meV_per_magnetic_atom": 19.6}, {"order": "spins opposed in all of the Cu–Cu pairs at 3.90 Å, none at 4.01 Å and all at 4.09 Å", "energy_meV_per_magnetic_atom": 23}, {"order": "spins opposed in all of the Cu–Cu pairs at 3.90 Å, all at 4.01 Å and all at 4.09 Å (0.5 μB on Cu)", "energy_meV_per_magnetic_atom": 140}]}, "structure": {"cell": {"a": 4.007, "c": 7.983}, "sites": [["Rb", "1a", 0, 0, 0], ["Na", "1b", 0, 0, 0.5], ["Cu", "2h", 0.5, 0.5, 0.2559], ["F", "1c", 0.5, 0.5, 0], ["F", "1d", 0.5, 0.5, 0.5], ["F", "4i", 0, 0.5, 0.2655]], "relaxed_in": "r²SCAN", "starting_structure": "a calculated one, made by putting other elements into a structure from the Materials Project or the Crystallography Open Database and relaxing it with the learned potential PET-OMat"}, "ground_state": {"method": "r²SCAN", "program": "dft", "energy_above_hull_meV_per_atom": 57}, "notes_on_the_results": {"notes": ["By their coarse meshes of k-points, the list's energies can be several meV off.", "The polarisation is averaged over about 0.1 eV, and is negative since it favours the minority spin.", "The pairs that F bridges at over 140° are Cu–F–Cu at 3.90 to 4.09 Å (176 to 180°).", "This is the lowest state found from 13 collinear starts. The list's distances and energies, per Cu, are from rougher runs with fewer k-points, on the structure relaxed from parallel spins. With the two compared states relaxed and with the full k-points, the best other state of short period (spins opposed in all of the pairs at 3.90 Å, none at 4.01 Å and all at 4.09 Å) lies 18.3 meV per Cu higher. An order that turns over less often, as with two layers up and two down, or unevenly, as with one spin in four, lies closer to parallel spins, at +7.5 meV per Cu with the full k-points, but isn't counted as the best other state. The list leaves out further states, from +32 up.", "The Cu ions lie on a symmetry axis and, by a rough count from the net moment, may have their d level partly filled, and no run started from a Jahn–Teller distortion that alternates from ion to ion. So r²SCAN could have missed a gap that needs such a distortion, or an order of the orbitals or charges.", "It is a half-metal, with its gap in the majority spin."]}}